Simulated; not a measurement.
{"formula": "Co2RhPt9", "space_group": "P4/mmm", "property": "altermagnetism and spin splitting", "method": {"name": "r²SCAN", "program": "dft", "known_error": "Its classing of a given order agreed with a second analysis for all 137 antiferromagnets in our tests, so it is as sure as the calculated order and structure."}, "notes": ["These values belong to the calculated collinear order, which may well not be the real one, and another order would have others.", "In the calculated order, spins are opposed in all of the Co–Co pairs at 3.86 Å and in none at 3.89 Å. The real crystal's pattern can be another.", "The values leave out spin–orbit coupling.", "The remaining notes are on the crystal's structure and ground state.", "r²SCAN puts the magnetic metals Cr, Fe and Co too low in energy beside many of their compounds, so one that has been made can seem unstable, most of all where that element is among its competing phases.", "The magnetic orders were compared without spin–orbit coupling, which is strong on Rh, and can change which is lowest.", "r²SCAN can give a metal moments that are too large, or that the real one lacks, and can choose the wrong order."], "caution": "The crystal's structure or ground state is in some doubt; see the notes after the results.", "structure": {"cell": {"a": 3.891, "c": 11.612}, "sites": [["Co", "2g", 0, 0, 0.3338], ["Rh", "1a", 0, 0, 0], ["Pt", "1c", 0.5, 0.5, 0], ["Pt", "2e", 0, 0.5, 0.5], ["Pt", "2h", 0.5, 0.5, 0.3358], ["Pt", "4i", 0, 0.5, 0.1703]], "relaxed_in": "r²SCAN", "starting_structure": "a calculated one from the Alexandria database"}, "values": {"is_altermagnet": false, "largest_spin_moment_within_a_sphere_μB": 2.33}, "ground_state": {"method": "r²SCAN", "program": "dft", "energy_above_hull_meV_per_atom": 5, "magnetic_order": "antiferromagnetic", "kind_of_order_is_decided_in_this_method": false}, "notes_on_the_results": {"notes": ["It isn't an altermagnet, since a translation takes one spin's atoms to the other's, which makes the two spins' bands the same at every k-point. None of the orders that were searched is one.", "The remaining notes are on the crystal's structure and ground state.", "The magnetic order is undecided, since the lowest states are too close to rank with confidence."]}}